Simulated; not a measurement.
{"formula": "YbS", "space_group": "Fm-3m", "property": "relaxed structure and ground state", "method": {"name": "rVV10", "program": "VASP 6.6.1", "in_general": "The crystal is relaxed with density functional theory in VASP, a plane-wave PAW code, using rVV10, a nonlocal van der Waals functional, with spin. DFT starts from a learned potential's guess (PET-MAD or PET-OMat) where that lies near the starting structure, and from the starting structure too where the guess goes far. A few collinear magnetic orders are tried wherever a moment survives, and the relaxation keeps the starting symmetry unless such an order lowers it. All this is at 0 K, for perfectly ordered crystals, without zero-point energy, spin–orbit coupling or a Hubbard U. VASP gives the energies, forces and stresses, and our own optimiser moves the atoms and the cell, with the stress corrected for the finite cutoff."}, "caution": "Some of these results are doubtful; see the notes after them.", "values": {"volume_Å3_per_atom": 21.96, "density_g_per_cm3": 7.75, "formation_energy_eV_per_atom": -2.194, "band_gap_eV": 0.0, "magnetic_order": "none"}, "structure": {"cell": {"a": 5.601}, "sites": [["Yb", "4a", 0, 0, 0], ["S", "4b", 0.5, 0.5, 0.5]], "relaxed_in": "rVV10", "starting_structure": "a measured one from the Crystallography Open Database", "before_relaxation": {"space_group": "Fm-3m", "cell": {"a": 5.677}, "sites": [["Yb", "4a", 0, 0, 0], ["S", "4b", 0.5, 0.5, 0.5]]}}, "measured": ["Measured at an unlisted temperature: a = 5.677 Å (Valence Instab. Relat. Narrow-Band Phenom., Proc. Int. Conf., page 61, 1977; COD 1538573). The relaxed volume is 4.0% smaller."], "notes_on_the_results": {"notes": ["Relaxed YbS: space group Fm-3m, 2 atoms in the primitive cell, 21.96 Å³ per atom, 7.75 g/cm³", "Neighbours: Yb has 6 S at 2.80 Å [YbS₆ octahedron]. S has 6 Yb at 2.80 Å. The shortest Yb–Yb distance is 3.96 Å.", "Formation energy: −2.194 eV per atom, from fcc Yb (space group Fm-3m) and orthorhombic S₈ (space group Fddd).", "Magnetism: no moments. No lower state came from starting with parallel spins. The first, coarse run had moments, which died in the relaxation.", "Band gap (rVV10): none, as the valence and conduction bands overlap, by at least 0.13 eV. The density of states at the Fermi level, averaged over about 0.1 eV, is 0.62 per eV per atom. But rVV10 puts ytterbium's filled 4f states too high, which often closes a gap. The electrons here nearly fill whole bands, so the real crystal may well be a semiconductor."], "on_the_method": {"caveats": ["The density of states at the Fermi level, averaged over about 0.1 eV, is 0.62 per eV per atom. But rVV10 puts ytterbium's filled 4f states too high, which often closes a gap."]}}, "run_times": {"this_calculation": ["VASP, rVV10 single point, 3 runs (2 atoms, light settings): from 15 s (1,024 k-points) to 21 s (1,024 k-points, spin-polarised) on 16 vCPUs (AMD EPYC), summing to 53 s.", "The learned potential PET-OMat, finite-difference Hessian to precondition DFT's relaxation, 3 runs (2 atoms): 8 s each on 4 vCPUs (AMD EPYC), summing to 24 s.", "VASP, rVV10 relaxation, 3 runs (2 atoms): from 2.3 min (1,024 k-points, spin-polarised, 5 steps) to 2.7 min (14×14×14 k-mesh, 8 steps) on 16 vCPUs (AMD EPYC), summing to 7.7 min.", "VASP, rVV10 single point with band energies (2 atoms, 1,024 k-points, bands at 96 k-points): 51 s on 16 vCPUs (AMD EPYC).", "Together these used 2.5 vCPU-hours."]}}